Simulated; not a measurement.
{"what": "Modifying a surface, as before an etch: added H, on bare NbN(100)", "coverage": "8 H atoms in the cell, which is 10.3 per nm², or 1 for each (1×1) cell of the unreconstructed face", "series": "The coverage changes, through 1, 2, 4, 6, 8, 12 and 16 in the cell.", "method": "Plane-wave PAW DFT in our DFT code, with a smooth cutoff centred on 570 eV, a shifted 4×4 mesh, a dipole correction, and Gaussian smearing of 0.2 eV, extrapolated to zero. Slabs and gases were relaxed in r²SCAN+rVV10. RPBE and rev-vdW-DF2 are single points on the r²SCAN+rVV10 structures and lattice, and of those only rev-vdW-DF2 has dispersion. The cell keeps the untreated lattice, so a modified layer can be strained. Energies have no zero-point, thermal or spin–orbit terms, and none is a barrier. Each slab's energy had a search for lower electronic states, spin-polarised ones included. Each gas is the lowest of a few shapes, in each functional's own lowest spin, which needn't be the measured ground state.", "starting_surface": "Nb₃₂N₃₂, over 77.5 Å². The slab was cut from the bulk crystal, with 4 atomic layers. The lowest 2 are held at the bulk's places.", "search": "Basin hopping with short anneals, on the learned potentials PET-MAD-XS and PET-MAD-S (1.6), which have no spin, tried 11,381 structures, with the added atoms on the surface, in its bonds and beneath it. From the lowest, 200 more were tried on another learned potential. The lowest structures on like materials and with other added elements were also tried here, first on a learned potential. The surface's own atoms could move, but none was added or lost. A structure didn't count if a molecule had come off (but for a hydride that hydrogen bonds hold), if two like added atoms had bonded, if one lay among the held atoms, or if it stood over 6 Å above the starting top. DFT calculated 21 of them and relaxed 14, with PET-MAD-S choosing the optimiser's steps. DFT ranked them without spin, apart from the few that had a search for lower states. The lowest in this cell needn't be the real surface's form, nor one that it can reach.", "known_errors": "This surface's values haven't been checked against measurements. On elemental metals, r²SCAN+rVV10 overbound 14 measured adatoms by a mean 12% of their bonds (0.41 eV), and RPBE erred by 5%. Against nine measured enthalpies of reactions among main-group gases, the bare electronic energies were off by a mean 2% (0.16 eV) in r²SCAN+rVV10, 8% in RPBE, 5% in rev-vdW-DF2 and 2% in HSE06. Against four of tungsten's fluorides, which also lack spin–orbit coupling, r²SCAN+rVV10 overbound by a mean 7% (0.9 eV). Removal energies haven't been checked against measurements, and aren't etch rates. They can jump by several eV between coverages, with how well the hole heals. Of about 1,600 whose remaining atoms another calculation also reached, a fifth were over 10% lower with the rest in its lowest known form. RPBE's removal energies can be far below the others'. In one test each on Si, TiN and HfO₂, relaxing the slabs in RPBE at its own volume raised them by 1, 5 and 19% (up to 0.65 eV), which closed under a fifth of that difference. A second search, twice as hard and from another seed, ended over 0.05 eV a cell above or below the first in 3 of 78 plain overlayers, and in 33 of 76 rebuilt layers. Those 33 differed by a median 3% of the mean reaction energy (0.04 eV), and four by over 10%. On the same structures and one k-point, VASP differed from our DFT code by a mean 0.7% in both 173 reaction energies (0.01 eV) and 100 removal energies (0.03 eV). Lower structures can still have been missed. A rebuilt layer's shift of levels depends on the structure that its search ended in, which all the methods share. In 76 such layers a second search moved it by a mean 22% (0.24 eV) in r²SCAN+rVV10, and by up to 2 eV, with a change of sign. It moved 78 plain overlayers' shifts by a mean 4%, and seven of those by 0.05 to 0.5 eV.", "lowest_structure_in_r²SCAN+rVV10": "Back bonds broken in the cell: 4. Added atoms that lie beneath a neighbour, other than H on N, O or a halogen: 0. Formed, and still on the surface: 1 NH₃ (1 bonded to an atom of the surface).", "reaction_energies_eV (negative is downhill)": [{"reaction": "1/2 H₂(g) → H(surface)", "mean_from_the_starting_surface": {"r²SCAN+rVV10": -0.12, "RPBE": 0.03, "rev-vdW-DF2": -0.06}, "methods_on_its_sign": "too near zero to tell", "mean_from_6_to_8_in_the_cell": {"r²SCAN+rVV10": -0.2, "RPBE": 0.03, "rev-vdW-DF2": -0.1}}, {"reaction": "H(g) → H(surface)", "mean_from_the_starting_surface": {"r²SCAN+rVV10": -2.46, "RPBE": -2.26, "rev-vdW-DF2": -2.49}, "methods_on_its_sign": "they agree"}], "taking_off_an_atom": {"about": "The energy to take one atom of the surface into the gas, alone or with ligands from within 5 Å. PET-MAD-S ranked up to 12 unlike atoms that have enough within that reach, mostly with only their own and the nearest others, and DFT relaxed what the easiest of those left behind. That had no further search, so each value is an upper bound on its reaction's energy in this cell. A lone atom was taken from a modified site. Bonds and moves are net changes, since a like atom can drop into the hole. Only these products were tried.", "from_this_surface": [{"leaves_as": "NbH(g)", "its_unpaired_electrons_in_r²SCAN+rVV10": 4, "energy_eV": {"r²SCAN+rVV10": 7.91, "RPBE": 6.93, "rev-vdW-DF2": 8.41}, "methods_on_the_sign": "they agree", "bonds_cut": {"Nb–N": 4, "Nb–H": 1}, "net_bonds_gained_by_the_rest": {"Nb–H": 1}, "its_ligands": "It had 1 of its 1 ligand already.", "atoms_tried": 8, "largest_move_of_the_rest_Å": 0.5}, {"leaves_as": "NH₃(g)", "its_unpaired_electrons_in_r²SCAN+rVV10": 0, "energy_eV": {"r²SCAN+rVV10": 1.79, "RPBE": 1.13, "rev-vdW-DF2": 1.71}, "methods_on_the_sign": "they agree", "bonds_cut": {"Nb–N": 1}, "its_ligands": "It had 3 of its 3 ligands already.", "atoms_tried": 8, "largest_move_of_the_rest_Å": 0.61}], "from_the_starting_surface": [{"leaves_as": "Nb(g)", "its_unpaired_electrons_in_r²SCAN+rVV10": 5, "energy_eV": {"r²SCAN+rVV10": 8.64, "RPBE": 7.92, "rev-vdW-DF2": 9.38}, "methods_on_the_sign": "they agree", "bonds_cut": {"Nb–N": 5}, "atoms_tried": 1, "largest_move_of_the_rest_Å": 0.2}]}, "the_modified_layer": {"about": "All in r²SCAN+rVV10, as means over each group. For the surface's own atoms, two numbers are the values before and after the modification. Bonds are judged by distance. A back bond joins two of the starting surface's atoms, other than H and terminal groups, and counts as broken once it's 25% longer or another atom has gone into it. ICOHP (more negative for a stronger covalent bond, and not a bond energy) and the bond order ICOBI come from our DFT code's own, still provisional projection, and compare only between bonds of the same elements. Bader's charges are left out where their basins are in doubt. Löwdin's depend on the projection, and show only trends.", "added_atoms": [{"atoms": "3 H, bonded to 1 Nb", "height_over_those_Å": 1.8, "Bader_charge_e": -0.49, "Löwdin_charge_e": -0.3, "H–Nb": {"length_Å": 1.825, "ICOHP_eV": -3.65, "ICOBI": 0.69}}, {"atoms": "3 H, bonded to 1 N", "height_over_those_Å": 0.34, "Bader_charge_e": 0.42, "Löwdin_charge_e": 0.34, "H–N": {"length_Å": 1.019, "ICOHP_eV": -8.88, "ICOBI": 0.84}}, {"atoms": "1 H, bonded to 3 Nb", "height_over_those_Å": 0.55, "Bader_charge_e": -0.62, "Löwdin_charge_e": -0.18, "H–Nb": {"length_Å": 2.042, "range_Å": [1.96, 2.11], "ICOHP_eV": -1.65, "ICOBI": 0.22}}, {"atoms": "1 H, bonded to 2 Nb", "height_over_those_Å": 1.2, "Bader_charge_e": -0.52, "Löwdin_charge_e": -0.26, "H–Nb": {"length_Å": 2.006, "ICOHP_eV": -2.1, "ICOBI": 0.36}}], "lowest_and_highest_added_atom_over_the_starting_top_Å": [-0.36, 2.44], "mean_distance_to_the_nearest_like_added_atom_Å": {"H": 1.93}, "the_surface's_atoms": [{"atoms": "1 lifted N, bonded to 3 H of the added atoms", "rise_Å": 2.01, "Bader_charge_e": [-1.72, -1.18], "change_of_Löwdin_charge_e": 0.13, "back_bonds_an_atom": {"before": 5.0, "kept": 1.0, "broken": 4.0}, "kept_back_bonds": {"to": "Nb", "length_Å": [2.236, 2.281], "ICOHP_eV": [-3.48, -3.15], "ICOBI": [0.51, 0.422]}}, {"atoms": "6 Nb, bonded to 1 H of the added atoms", "rise_Å": 0.09, "Bader_charge_e": [1.78, 1.78], "change_of_Löwdin_charge_e": -0.04, "back_bonds_an_atom": {"before": 5.2, "kept": 4.7, "broken": 0.5}, "kept_back_bonds": {"to": "N", "length_Å": [2.195, 2.206], "ICOHP_eV": [-3.64, -3.51], "ICOBI": [0.539, 0.507]}}, {"atoms": "1 Nb, bonded to 2 H of the added atoms", "rise_Å": 0.13, "Bader_charge_e": [1.81, 1.8], "change_of_Löwdin_charge_e": -0.11, "back_bonds_an_atom": {"before": 5.0, "kept": 4.0, "broken": 1.0}, "kept_back_bonds": {"to": "N", "length_Å": [2.179, 2.191], "ICOHP_eV": [-3.83, -3.68], "ICOBI": [0.585, 0.542]}}], "broken_back_bonds_in_the_cell": 4}, "levels_eV": {"work_function_before_and_after": {"r²SCAN+rVV10": [3.18, 4.14], "RPBE": [3.0, 3.98], "rev-vdW-DF2": [3.56, 4.36]}, "its_change": {"r²SCAN+rVV10": 0.96, "RPBE": 0.98, "rev-vdW-DF2": 0.8}}, "other_structures": {"others_that_r²SCAN+rVV10_relaxed_to_within_0.01_to_0.2_eV_a_cell": 6, "some_with_other_sites_or_bonds (which needn't be the next lowest)": [{"r²SCAN+rVV10_energy_above_this_one_eV_a_cell": 0.15, "added_atoms": "4 H bonded to 1 Nb; 3 H bonded to 1 N; 1 H bonded to 4 Nb. Broken bonds of the surface's own: 4."}, {"r²SCAN+rVV10_energy_above_this_one_eV_a_cell": 0.18, "added_atoms": "5 H bonded to 1 N; 2 H bonded to 3 Nb; 1 H bonded to 1 Nb. Broken bonds of the surface's own: 7."}]}, "structure": {"about": "Relaxed in r²SCAN+rVV10, in Cartesian Å, and without its 32 deepest atoms.", "cell": [[8.805, 0.0, 0.0], [0.0, 8.805, 0.0], [0.0, 0.0, 26.0]], "added": ["H 6.31 2.92 11.20", "H 7.43 1.67 11.10", "H 5.81 1.35 11.03", "H 4.53 4.45 10.45", "H 4.43 0.03 10.45", "H 8.73 0.26 10.37", "H 0.72 3.03 9.72", "H 8.54 1.93 8.40"], "others": ["N 6.54 2.03 10.76", "N 2.18 0.03 8.84", "N 8.80 6.56 8.80", "N 6.66 4.37 8.76", "N 4.30 2.24 8.75", "N 4.41 6.61 8.64", "Nb 4.53 4.40 8.64", "Nb 4.28 0.06 8.63", "N 6.57 8.76 8.59", "Nb 0.09 8.67 8.59", "N 2.28 4.49 8.58", "Nb 2.17 2.27 8.55", "Nb 8.79 4.44 8.49", "Nb 6.50 2.13 8.48", "Nb 2.18 6.64 8.47", "Nb 6.58 6.58 8.46", "Nb 2.16 0.09 6.55", "Nb 4.53 2.11 6.52", "Nb 6.48 4.54 6.52", "Nb 0.07 2.14 6.48", "Nb 0.15 6.55 6.48", "Nb 4.57 6.48 6.46", "N 2.30 2.28 6.46", "Nb 6.51 0.16 6.45", "Nb 2.12 4.50 6.44", "N 8.70 4.35 6.44", "N 6.77 6.75 6.40", "N 2.37 6.70 6.40", "N 8.74 8.76 6.39", "N 4.35 8.70 6.38", "N 4.30 4.30 6.37", "N 6.70 2.35 6.34"]}, "run_times": ["r²SCAN+rVV10 relaxation of the starting surface in our DFT code, with other functionals' single points (64 atoms): 2,398 s on 16 vCPUs (Intel Xeon).", "r²SCAN+rVV10 relaxations of a gas in our DFT code, with other functionals' single points, 5 runs (1 to 4 atoms): 29 to 1,953 s each on 8 vCPUs (AMD EPYC, AMD EPYC 9755).", "relaxations with the treatment undone, on the learned potential PET-MAD-S (1.6): 39 s on 32 vCPUs (AMD EPYC 9755).", "r²SCAN+rVV10 relaxations of the surfaces that products leave behind, in our DFT code, with other functionals' single points, 2 runs (63 to 68 atoms): 1,122 to 2,227 s each on 32 vCPUs (Intel Xeon 6975P-C).", "basin hopping on the learned potentials PET-MAD-XS and PET-MAD-S (1.6), 2 runs (72 atoms): 761 to 1,742 s each on 16 vCPUs (Intel Xeon).", "random changes to structures, with no calculation: 8 s on 4 vCPUs (AMD EPYC).", "relaxations with a learned potential, and not DFT, 3 runs (72 atoms): 2 to 23 s each on one shared H100.", "r²SCAN+rVV10 relaxations of a coverage's candidates in our DFT code, with other functionals' single points, 2 runs (72 atoms): 1,025 to 5,798 s each on 32 vCPUs (AMD EPYC 9755).", "a look for atoms to remove, on the learned potential PET-MAD-S (1.6): 59 s on 32 vCPUs (AMD EPYC 9755)."]}